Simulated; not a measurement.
{"formula": "AgTiF6", "space_group": "P-1", "property": "quasiparticle band gap", "method": {"name": "G₀W₀ from r²SCAN, without phonons or spin–orbit coupling", "program": "VASP 6.6.1", "known_error": "We have no test on such magnets, and in our tests on 16 magnetic insulators of 3d metals, G₀W₀ from r²SCAN missed the measured gap, mostly an optical one, by 0.35 eV on average and by 1.1 at worst, and was usually too narrow."}, "notes": ["Whether the gap is direct is judged in the zone of the magnetic cell, which is twice as large as the crystal's primitive cell and folds its bands.", "Spin–orbit coupling on Ag could move the gap by tenths of an eV or more, either way.", "VASP gives the quasiparticle levels, in the ground state's magnetic order, and our own scripts extrapolate them in k-points and basis and interpolate them between k-points.", "The remaining notes are on the crystal's structure and ground state.", "r²SCAN can choose the wrong magnetic order, or give one to a crystal that really has none."], "caution": "Some of these results are doubtful; see the notes after them.", "structure": {"cell": {"a": 5.07, "b": 5.2, "c": 5.788, "alpha": 93.59, "beta": 116.8, "gamma": 119.23}, "sites": [["Ag", "1a", 0, 0, 0], ["Ti", "1g", 0, 0.5, 0.5], ["F", "2i", 0.1271, 0.3988, 0.2635], ["F", "2i", 0.1506, 0.2946, 0.7118], ["F", "2i", 0.474, 0.8818, 0.7291]], "relaxed_in": "r²SCAN", "starting_structure": "a measured one from the Crystallography Open Database"}, "values": {"band_gap_eV": 3.52, "gap_type": "indirect, but nearly direct", "least_direct_gap_eV": 3.54, "numerical_error_eV": 0.2, "band_gap_with_spin_orbit_eV": null, "band_gap_in_r²SCAN_eV": 1.07, "quasiparticle_weight_at_valence_top": 0.7, "quasiparticle_weight_at_conduction_bottom": 0.7}, "ground_state": {"method": "r²SCAN", "program": "our DFT code", "energy_above_hull_meV_per_atom": 0, "band_gap_eV": 1.05, "magnetic_order": "antiferromagnetic"}, "notes_on_the_results": {"notes": ["Other k-points, in another valley or along a flat band, lie so near an edge in energy that whether the gap is direct is too close to tell.", "By their charge within the atoms' spheres, at the nearest k-points that were calculated, the states at the top are 59% Ag d and 32% F p, and those at the bottom 62% Ag d and 26% F p. In these runs r²SCAN's own gap is 1.07 eV. The electrons' permittivity ε∞, in the RPA on r²SCAN's orbitals, is 3.1 on the finest mesh. The quasiparticles' weights Z are 0.70 at the top and 0.70 at the bottom.", "Convergence: meshes of 8 and 12 k-points, with the screening and the empty bands cut off at 100 eV, put the two edge states 3.48 eV apart. Extrapolating the mesh changes that by +0.06 eV, and extrapolating the basis by −0.03 eV. These steps are numerical, and only their sum is G₀W₀'s gap. The basis's effect was found on a coarse mesh, in the chemical cell with parallel spins, with cutoffs of up to 400 eV, and carried to these states by a fit on their orbitals. The gap's numerical error is about ±0.20 eV, mostly from the basis.", "With spin–orbit coupling and the spins along c, the gap is 3.51 eV. The shifts are those of like states in self-consistent r²SCAN+U, at the edges' k-points and others near them in energy. That run has a U of 4 eV, starts from the collinear filling of the d orbitals, and tries no other. These values with the coupling are unsure, since on Ag the coupling may be strong enough to reorder a shell or to bring another level to the gap, which such shifts would miss."]}, "run_times": {"this_property": ["Our DFT code, r²SCAN single point with band energies (16 atoms, 196 k-points, bands at 5 k-points, spin-polarised): 17 s on 16 vCPUs (AMD EPYC)."]}}